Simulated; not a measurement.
{"formula": "CrFe2", "space_group": "I4/mmm", "property": "electric field gradients and quadrupole couplings", "method": {"name": "r²SCAN", "program": "dft", "known_error": "In our tests on 74 crystals, none a known magnet or with a U, 83 quadrupole couplings lay typically 10% from the measured ones, but small ones can be far off, and in four salts with nearly degenerate d orbitals Fe's Mössbauer splittings were mostly 1.6 to 3 times too large."}, "notes": ["The gradients are for atoms at rest. Vzz is the tensor's principal value of largest size. A coupling is the size of eQVzz/h, for the isotope's tabulated quadrupole moment Q (Stone, IAEA, INDC(NDS)-0833, 2021).", "The gradients are those of the magnetic state, whose order, uneven filling of the orbitals or slight distortion can give a site a gradient or an asymmetry that the structure's symmetry forbids. Where it makes a site's atoms differ, the largest is given. An NQR line leaves out the hyperfine field of that order, which would split it.", "The remaining notes are on the crystal's structure and ground state.", "r²SCAN puts the magnetic metals Cr, Fe and Co too low in energy beside many of their compounds, so one that has been made can seem unstable, most of all where that element is among its competing phases.", "r²SCAN can give a metal moments that are too large, or that the real one lacks, and can choose the wrong order."], "caution": "Some of these results are doubtful; see the notes after them.", "values": {"sites": {"Cr": {"Vzz_1e21_V_per_m2": 3.3, "asymmetry": 0.0, "Vzz_axis": "along c", "isotope": "53Cr", "quadrupole_coupling_size_MHz": 12.0, "highest_NQR_line_MHz": 5.98}, "Fe": {"Vzz_1e21_V_per_m2": -0.23, "asymmetry": 0.0}}}, "structure": {"cell": {"a": 2.887, "c": 8.466}, "sites": [["Cr", "2a", 0, 0, 0], ["Fe", "4e", 0, 0, 0.3333]], "relaxed_in": "r²SCAN", "starting_structure": "a calculated one from the Alexandria database"}, "ground_state": {"method": "r²SCAN", "program": "dft", "energy_above_hull_meV_per_atom": 177, "magnetic_order": "ferrimagnetic", "kind_of_order_is_decided_in_this_method": false}, "notes_on_the_results": {"notes": ["By Löwdin's projections, Cr's d orbitals hold 5.27 electrons, and dxy + dx²−y² − (dxz + dyz)/2 − dz² is +0.20, with z along the axis of Vzz. These counts move charge from anions to cations, so they compare only between sites with like neighbours, and to about 0.03 electron. A positive imbalance makes Vzz more positive, but uneven p orbitals, which aren't counted, often outweigh it.", "At Fe, a coarser mesh of k-points may change the gradient by up to a quarter, or by 0.04 × 10²¹ V/m² where it is small.", "The remaining notes are on the crystal's structure and ground state.", "The magnetic order is undecided, since the lowest states are too close to rank with confidence."]}, "run_times": {"this_property": ["r²SCAN single point with electric field gradients, 2 runs (3 atoms, spin-polarised): 18 s (10,976 k-points) and 52 s (30,375 k-points) on 16 vCPUs (AMD EPYC).", "r²SCAN single point (3 atoms, 6,561 k-points, spin-polarised): 72 s on 4 vCPUs (Intel Xeon).", "Together these used 23 vCPU-minutes."]}}